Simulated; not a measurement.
{"formula": "La4Ga2C", "space_group": "I4/mmm", "property": "relaxed structure and formation energy", "method": {"name": "r²SCAN", "program": "dft", "known_error": "On alloys and other crystals with few anions or none in our tests, it missed measured formation enthalpies by 0.05 eV per atom and volumes by 1.5% on average. Its competing phases and elements may have used any of our builds. Put on one zero, their energies agreed within 0.13 meV per atom in nine of ten, but about one magnetic run in fifty ended in another state."}, "notes": ["A learned potential took the relaxation's first steps, and DFT finished it. No distortion of lower symmetry was looked for, except any that an order of spins or orbitals brings, so the crystal may be unstable against one.", "The hull is built from a list of measured and predicted phases of these elements, in the same method. Most of those were relaxed by a learned potential and then loosely by DFT, which in a few left the potential's cell as it was.", "A label such as La1 counts that element's sites, in the structure's order.", "Our list of phases has no other structure of this formula, so none was compared."], "caution": "Some of these results are doubtful; see the notes after them.", "values": {"formation_energy_eV_per_atom": -0.422, "energy_above_hull_meV_per_atom": 77, "cohesive_energy_eV_per_atom": 4.57, "band_gap_eV": 0.0, "states_at_fermi_level_per_eV_per_atom": 0.12, "unenhanced_sommerfeld_coefficient_mJ_per_K2_per_mol_of_atoms": 0.27, "density_g_per_cm3": 5.72, "volume_Å3_per_atom": 29.34, "magnetic_order": "none", "dimensions_of_bonding": 3, "is_polar": false, "nearest_neighbours_Å": {"La–C": 2.56, "La–Ga": 3.02}, "neighbours": {"La1": "2 C at 2.64 Å (180° apart), 4 Ga at 3.18 Å and 8 La (4 at 3.68 and 4 at 3.74 Å)", "La2": "1 C at 2.56 Å, 5 Ga (1 at 3.02 and 4 at 3.83 Å) and 4 La at 3.68 Å", "Ga": "9 La (1 at 3.02, 4 at 3.18 and 4 at 3.83 Å) and 1 Ga at 3.52 Å", "C": "6 La (2 at 2.56 and 4 at 2.64 Å) [CLa₆ octahedron]"}, "lowest_mixture_of_other_formulas": [{"formula": "La5Ga3", "space_group": "P4/ncc", "share_of_atoms": 0.762, "formation_energy_eV_per_atom": -0.557, "structure_is_from": "the Materials Project"}, {"formula": "La4C7", "space_group": "P2_1/c", "share_of_atoms": 0.175, "formation_energy_eV_per_atom": -0.325, "structure_is_by_analogy": true}, {"formula": "LaC", "space_group": "P-1", "share_of_atoms": 0.064, "formation_energy_eV_per_atom": -0.287, "structure_is_from": "Alexandria"}], "energy_above_that_mixture_meV_per_atom": 77}, "structure": {"cell": {"a": 5.289, "c": 14.682}, "sites": [["La", "4c", 0, 0.5, 0], ["La", "4e", 0, 0, 0.1745], ["Ga", "4e", 0, 0, 0.3802], ["C", "2a", 0, 0, 0]], "relaxed_in": "r²SCAN", "before_relaxation": {"source": "a calculated one from the Alexandria database", "space_group": "I4/mmm", "cell": {"a": 5.279, "c": 14.745}, "sites": [["La", "4c", 0, 0.5, 0], ["La", "4e", 0, 0, 0.1736], ["Ga", "4e", 0, 0, 0.3797], ["C", "2a", 0, 0, 0]]}}, "notes_on_the_results": {"notes": ["The states at the Fermi level are averaged over about 0.1 eV. Its bands overlap so little that this average may be what gives it most of them, so they and the Sommerfeld coefficient are only rough.", "The formation energy is relative to double hcp La, α-Ga and graphite.", "No lower state came from starting with parallel spins.", "It has no gap, as the valence and conduction bands overlap, by at least 0.09 eV.", "Its bands, in r²SCAN, touch or overlap only slightly, and that functional can close a real gap."]}, "run_times": {"relaxation_and_ground_state": ["The learned potential PET-MAD, first guess at the structure, which DFT may not use (7 atoms): 16 s on 4 vCPUs (AMD EPYC).", "r²SCAN single point, 5 runs (7 atoms): from 7 s (147 k-points, light settings) to 15 s (147 k-points, spin-polarised, light settings) on 4 vCPUs, summing to 50 s.", "r²SCAN relaxation (7 atoms, 200 k-points, 5 steps): 14 s on 4 vCPUs (Intel Xeon).", "r²SCAN single point with band energies, 3 runs (7 atoms, 243 k-points): from 14 s (bands at 20 k-points) to 33 s (bands at 111 k-points) on 4 vCPUs (Intel Xeon), summing to 65 s.", "r²SCAN single point with band energies (7 atoms, 243 k-points, bands at 350 k-points): 17 s on 16 vCPUs (Intel Xeon).", "Together these used 14 vCPU-minutes."]}}